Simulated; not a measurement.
{"formula": "MgCdSi2P4", "space_group": "I-4", "property": "lattice thermal conductivity", "of": {"temperature_K": 600}, "method": {"name": "the phonons' Boltzmann equation with three-phonon, four-phonon and isotope scattering, and wave-like tunnelling between branches, on forces from r²SCAN", "program": "The DFT code, phono3py 4.13 and FourPhonon 1.3, with our own scripts for the force constants", "known_error": "In our test of r²SCAN near 300 K on 44 crystals that are bonded in three dimensions, it lay typically 13% above single crystals' measured values and 50% above polycrystals', and one in ten was off by a factor of 2."}, "notes": ["Mg and Cd are ordered here on sites with like surroundings, over which a real sample may mix them at random. The conductivity is the ordered model's. Scattering by disorder is left out, so the disordered alloy's may be several times lower, above all where it mixes unlike masses.", "The conductivity is a mean over directions, for the perfect lattice as it is at 0 K, whether or not that survives to this temperature.", "The force constants were fitted to the forces in 178 randomly displaced supercells, with Born charges found by perturbation theory with r²SCAN.", "The strongest bonds set the cubic forces' share, which says little of a loosely held atom.", "The carriers' medians are weighted by the heat that each mode carries, and that of the free path needn't be the product of the other two. These medians follow whichever modes still carry the heat, so more scattering can raise them.", "Branches are counted from the lowest at each wavevector.", "The phonons' mesh has 1,210 wavevectors, and a listed mode's share of the heat is that of all its equivalent wavevectors together. The modes nearest Γ also stand for the longer waves that the mesh misses, so their shares, and those of the lowest frequencies, depend on the mesh.", "Tunnelling between branches is in the conductivity, and is left out of the shares of the heat and of the medians.", "The grains' walls are taken to scatter every phonon. The values by axis within one grain have the bulk crystal's tunnelling.", "Wavevectors q are in the reciprocal axes of the conventional cell.", "The remaining notes are on the crystal's structure and ground state.", "The gap in r²SCAN is typically 20 to 30% too narrow, by our tests."], "structure": {"cell": {"a": 5.702, "c": 10.355}, "sites": [["Mg", "2a", 0, 0, 0], ["Cd", "2c", 0, 0.5, 0.25], ["Si", "2b", 0, 0, 0.5], ["Si", "2d", 0, 0.5, 0.75], ["P", "8g", 0.2056, 0.253, 0.6231]], "relaxed_in": "r²SCAN", "starting_structure": "a calculated one from the Open Quantum Materials Database"}, "values": {"conductivity_W_per_m_K": 6.1, "conductivity_by_axis_W_per_m_K": {"a": 6.2, "b": 6.2, "c": 5.7}, "isotopically_pure_conductivity_W_per_m_K": 6.1, "conductivity_in_100_nm_grains_W_per_m_K": 3.1, "conductivity_by_axis_within_one_100_nm_grain_W_per_m_K": {"a": 3.3, "b": 3.3, "c": 2.8}, "frequency_below_which_heat_is_carried_in_100_nm_grains_cm-1": {"50%": 68, "90%": 219}, "percent_of_heat_by_the_lowest_three_branches_in_100_nm_grains": 55, "lattice_thermal_diffusivity_mm2_per_s": 3.2, "isochoric_heat_capacity_MJ_per_m3_K": 1.88, "heat_carriers": {"median_free_path_nm": 120, "median_speed_km_per_s": 3.1, "median_lifetime_ps": 31, "percent_of_heat_capacity_that_carries_half_the_heat": 0.34}, "frequency_below_which_heat_is_carried_cm-1": {"50%": 43, "90%": 165}, "percent_of_heat_by_frequency_cm-1": {"0 to 25": 17, "25 to 50": 41, "50 to 75": 18, "75 to 100": 1, "100 to 125": 7, "125 to 150": 4, "150 to 175": 3, "175 to 200": 2, "200 to 225": 2, "over 225": 5}, "percent_of_heat_by_branch": {"1": 32, "2": 29, "3": 15, "4": 3, "5": 4, "6": 5, "7 to 24": 12}, "modes_that_carry_the_most_heat": [{"branch": 2, "at": "q = (1/11, 0, 0)", "equivalent_wavevectors": 4, "frequency_cm-1": 22, "speed_km_per_s": 4.0, "lifetime_ps": 160, "percent_of_heat": 5.8}, {"branch": 3, "at": "q = (1/11, 0, 0)", "equivalent_wavevectors": 4, "frequency_cm-1": 33, "speed_km_per_s": 6.0, "lifetime_ps": 59, "percent_of_heat": 5.0}, {"branch": 1, "at": "q = (1/11, 0, 0)", "equivalent_wavevectors": 4, "frequency_cm-1": 19, "speed_km_per_s": 3.6, "lifetime_ps": 150, "percent_of_heat": 4.5}, {"branch": 1, "at": "q = (1/11, 0, 1/5)", "equivalent_wavevectors": 8, "frequency_cm-1": 22, "speed_km_per_s": 2.6, "lifetime_ps": 120, "percent_of_heat": 4.0}, {"branch": 2, "at": "q = (1/11, 0, 1/5)", "equivalent_wavevectors": 8, "frequency_cm-1": 34, "speed_km_per_s": 3.7, "lifetime_ps": 57, "percent_of_heat": 3.7}, {"branch": 1, "at": "q = (1/11, 1/11, 0)", "equivalent_wavevectors": 4, "frequency_cm-1": 24, "speed_km_per_s": 3.1, "lifetime_ps": 160, "percent_of_heat": 3.1}, {"branch": 3, "at": "q = (1/11, 0, 1/5)", "equivalent_wavevectors": 8, "frequency_cm-1": 52, "speed_km_per_s": 5.1, "lifetime_ps": 25, "percent_of_heat": 3.0}, {"branch": 2, "at": "q = (1/11, 1/11, 1/5)", "equivalent_wavevectors": 8, "frequency_cm-1": 34, "speed_km_per_s": 3.1, "lifetime_ps": 75, "percent_of_heat": 3.0}], "heat_capacity_weighted_anharmonic_linewidth_percent_of_frequency": 1.7, "cubic_forces_at_classical_thermal_displacements_percent_of_harmonic": 23, "four_phonon_percent_of_heat_carrying_phonons_scattering": 14, "tunnelling_percent_of_conductivity": 3}, "ground_state": {"method": "r²SCAN", "program": "dft", "energy_above_hull_meV_per_atom": 0, "magnetic_order": "none"}, "notes_on_the_results": {"notes": ["The conductivity would be 16% higher without four-phonon scattering, and 1% lower in the relaxation-time approximation.", "Our own correction for the longest sound waves, which phono3py's mesh samples poorly, gives 16% of the conductivity.", "Tunnelling isn't calculated again for the mean values without four-phonon scattering, with one isotope of each element and in grains, but is held at 0.19 W/(m K).", "By the fitted force constants, the lowest optical mode at Γ is 92 cm⁻¹, moving the atoms mostly perpendicular to c, with 44% of its kinetic energy on Cd, 32% on P and 15% on Mg; and the lowest mode of the waves that double the cell, at q = (1/2, 0, 1/2), is 64 cm⁻¹, moving the atoms mostly along c, with 79% of its kinetic energy on Cd and 16% on P.", "A separate calculation of its harmonic spectrum, by frozen waves, found no imaginary mode at its own wavevectors."]}, "run_times": {"this_property": ["Drawing of randomly displaced supercells: 2 s on 4 vCPUs (AMD EPYC).", "r²SCAN single point, 66 runs: from 7 s (24 atoms, 32 k-points) to 19 s (40 atoms, 9 k-points) on 16 vCPUs, summing to 11 min.", "r²SCAN single point, 116 runs: from 10 s (24 atoms, 12 k-points) to 30 s (40 atoms, 2×2×2 k-mesh) on 4 vCPUs (AMD EPYC), summing to 35 min.", "r²SCAN DFPT permittivity and Born charges with their ground state (8 atoms, 5×5×5 k-mesh, further k-points of its own for the field's response): 16 s on 16 vCPUs (AMD EPYC).", "phono3py and FourPhonon, phonon Boltzmann transport with three-phonon scattering and randomly sampled four-phonon processes, after a fit of force constants to given forces (8 atoms, 1,210 three-phonon q-points): 2.2 min on 16 vCPUs (AMD EPYC).", "Together these used 6.0 vCPU-hours."]}}